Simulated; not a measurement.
{"formula": "Ba2TiVO6", "space_group": "I4/mmm", "property": "surface energy and band edges", "of": {"face": "(1 0 1)", "termination": "0.5 O (out of BaO3), with half a plane of V at 1.09 Å, BaO2.5 (out of BaO3) at 2.24 Å and Ti at 3.39 Å beneath it as cut"}, "method": {"name": "r²SCAN+U (U = 1.4 eV on Ti and 1 eV on V) on a slab", "program": "dft"}, "notes": ["The cut isn't flat, but goes round some atoms.", "The cut breaks 29.1 Ba–O (2.81 to 2.84 Å), 7.3 V–O (2.04 Å) and 3.6 Ti–O (2.07 Å) bonds per nm², for the two new faces together.", "In the slab, the orbitals that have a U started from the crystal's own filling. The free atoms were slightly shaken. The outer ions' other fillings weren't searched, and one may lie lower.", "The slab is bare and stoichiometric. A learned potential (PET-OMat) chose its cut and starting positions, from which r²SCAN+U relaxed it, with its middle held.", "The remaining notes are on the crystal's structure and ground state.", "r²SCAN+U can choose the wrong magnetic order, or give one to a crystal that really has none.", "A U can give moments to a compound with one d electron that really has none, as it does the metal SrVO₃, and VO₂, whose ions really pair."], "caution": "Some of these results are doubtful; see the notes after them.", "structure": {"cell": {"a": 5.67, "c": 7.851}, "sites": [["Ba", "4d", 0, 0.5, 0.25], ["Ti", "2a", 0, 0, 0], ["V", "2b", 0, 0, 0.5], ["O", "4e", 0, 0, 0.263], ["O", "8h", 0.2454, 0.2454, 0]], "relaxed_in": "r²SCAN+U (U = 1.4 eV on Ti and 1 eV on V)", "starting_structure": "a calculated one from the Alexandria database", "slab": {"atoms": 60, "thickness_A": 13.8, "surface_cell": {"a": 5.61, "b": 9.79, "gamma": 90.7}}}, "values": {"surface_energy_J_per_m2": null, "ionisation_energy_eV": null, "electron_affinity_eV": null}, "ground_state": {"method": "r²SCAN+U", "program": "dft", "energy_above_hull_meV_per_atom": 46, "magnetic_order": "antiferromagnetic"}, "notes_on_the_results": {"notes": ["The slab, or the cell that it's set against, may not have kept the crystal's state of spins and orbitals, since the slab has under a quarter of that cell's gap. So its figures are unreliable, and none is given as a value.", "The remaining notes are on the crystal's structure and ground state.", "The lowest calculated mixture of competing phases rests on the fitted energy of V, with which that metal's compounds are usually off by 0.1 eV for each of its atoms, and seldom by over 0.3. Alloys and other metal-rich compounds of V are left out in r²SCAN+U, and one of them might lower the mixture."], "on_the_method": {"known_error": "None applies, since it gives no value."}}, "run_times": {"this_property": ["The learned potential PET-OMat, first guess at the structure, which DFT may not use (20 atoms): 9 s on 4 vCPUs (AMD EPYC).", "The learned potential PET-OMat, screening and relaxations of candidate slabs, 4 runs: from 32 s (at most 96 atoms, 1 face) to 6.5 min (at most 200 atoms, 5 faces) on 16 vCPUs, summing to 11 min.", "r²SCAN+U relaxation in a fixed cell, 11 runs (spin-polarised): from 1.8 min (20 atoms, 5×5×5 k-mesh, 7 steps) to 23 min (100 atoms, 9 k-points, cell with vacuum, 14 steps) on 16 vCPUs, summing to 82 min.", "r²SCAN+U single point, 13 runs (spin-polarised): from 8 s (20 atoms, 5×5×5 k-mesh) to 8.2 min (60 atoms, 60 k-points, cell with vacuum) on 16 vCPUs (Intel Xeon), summing to 39 min.", "r²SCAN+U single point with band energies, 3 runs (spin-polarised, cell with vacuum): from 3.5 min (60 atoms, 25 k-points, bands at 38 k-points) to 11 min (100 atoms, 12 k-points, bands at 17 k-points) on 16 vCPUs (Intel Xeon), summing to 23 min.", "r²SCAN+U single point with band energies, 2 runs (20 atoms, bands at 1 k-point, spin-polarised): 27 s (32 k-points) and 40 s (72 k-points) on 4 vCPUs (Intel Xeon).", "HSE06 single point with band energies (20 atoms, 32 k-points, bands at 2 k-points, spin-polarised): 46 s on 16 vCPUs (AMD EPYC).", "HSE06 single point (40 atoms, 9 k-points, spin-polarised, cell with vacuum): 55 min on 16 vCPUs (Intel Xeon).", "Together these used 56 vCPU-hours.", "These runs were for 4 cuts of its faces together."]}}